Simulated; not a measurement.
{"formula": "Al2S3", "space_group": "Cmc2_1", "property": "refractive index and optical absorption", "method": {"name": "r²SCAN+rVV10 by independent particles, moved to HSE06's gap, without excitons, local fields, phonons or spin–orbit coupling", "program": "dft", "known_error": "In our tests on 54 crystals with direct gaps over 1.2 eV, it missed the refractive index measured below the gap by 3% on average, while Abbe numbers were about a quarter too high, and absorption near the edge was often only half the measured."}, "notes": ["Local fields would lower the index and the absorption most for light polarised perpendicular to its layers. In our tests on four layered semiconductors, that index less the one within the layers was 0.2 to 0.6 too high, so a large birefringence may be half the real one, and a small one many times too small or of the wrong sign.", "The onsets share the error of HSE06's gap. In our tests on 150 semiconductors to which it gave 1 to 4 eV, HSE06 missed the measured gap by 0.3 eV on average, and was up to about 1 eV too narrow in ionic ones.", "Coordinates of k are in the reciprocal axes of the conventional cell.", "The remaining notes are on the crystal's structure and ground state.", "The gap in r²SCAN+rVV10 is typically 20 to 30% too narrow, by our tests."], "caution": "The crystal's structure or ground state is in some doubt; see the notes after the results.", "values": {"refractive_index_at_long_wavelengths": 2.29, "electronic_permittivity": 5.26, "refractive_index_at_589_nm": 2.37, "refractive_index_at_589_nm_by_polarisation": {"along a": 2.37, "along b": 2.31, "along c": 2.43}, "birefringence_at_long_wavelengths": 0.109, "birefringence_at_589_nm": 0.123, "abbe_number": 23, "onset_of_direct_absorption_at_1_per_μm_eV": 4.28, "onset_above_band_gap_eV": 0.61, "onset_of_direct_absorption_at_10_per_μm_eV": 4.78, "direct_absorption_at_589_nm_per_μm": 0, "efficiency_of_an_ideal_solar_cell_0.5_μm_thick_by_direct_absorption_percent": 0.0}, "structure": {"cell": {"a": 3.592, "b": 18.601, "c": 5.858}, "sites": [["Al", "4a", 0, 0.1184, 0], ["Al", "4a", 0, 0.33, 0.0665], ["S", "4a", 0, 0.1134, 0.3766], ["S", "4a", 0, 0.2251, 0.8042], ["S", "4a", 0, 0.4322, 0.3374]], "relaxed_in": "r²SCAN+rVV10", "starting_structure": "a calculated one from the Alexandria database"}, "ground_state": {"method": "r²SCAN+rVV10", "program": "dft", "energy_above_hull_meV_per_atom": 15, "magnetic_order": "none"}, "notes_on_the_results": {"notes": ["Every transition is moved up by 0.59 eV, which makes the least direct gap 4.00 eV, as in HSE06. The band gap in HSE06 is 3.66 eV, and without phonons nothing is absorbed between the two.", "The transition across r²SCAN+rVV10's least direct gap, at a point near k = (0.31, 1, 0), is forbidden or nearly so: its Kane energy 2|p|²/m is under 0.01 eV. The first transition at that point whose mean Kane energy is 1 eV or more lies 1.86 eV higher.", "Some polarisation reaches 1 per μm at 4.20 eV, and at 4.41 eV all of them do, a spread of 0.21 eV. By axis, it is first reached at 4.41 eV along a, 4.20 eV along b and 4.26 eV along c.", "Up to 11 eV, the mean ε₂, smoothed by 0.1 eV, has a peak of 12 at 7.8 eV.", "The remaining notes are on the crystal's structure and ground state.", "The crystal lies 15 meV per atom above another structure of this formula, one from the Materials Project in space group I4_1/amd."]}, "run_times": {"this_property": ["HSE06 single point with band energies (10 atoms, 36 k-points, bands at 6 k-points): 11 s on 16 vCPUs (AMD EPYC).", "r²SCAN+rVV10 single point with independent-particle optics (10 atoms, 135 k-points, 63 bands, k·p interpolation between the k-points): 41 s on 4 vCPUs (Intel Xeon).", "r²SCAN+rVV10 single point with independent-particle optics (10 atoms, 135 k-points, 1 k-point for the optics, 19 empty bands): 23 s on 4 vCPUs (Intel Xeon).", "Together these used 7.2 vCPU-minutes."]}}